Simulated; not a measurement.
{"formula": "V2Pd8Sb", "space_group": "C2/m", "property": "orbital make-up of the electronic states", "method": {"name": "r²SCAN, with Löwdin's projections of the states", "program": "our DFT code", "known_error": "In our tests on 61 crystals, our DFT code and VASP agreed within 0.05 eV on a centre and 1 point on a share nine times in ten, but another choice of orbitals often changes a share by 10 to 60% of itself, and typically moves a centre by 0.1 eV, or by 0.3 for an early metal's d and 0.7 for a metal's p."}, "notes": ["Our DFT code projects the states on free atoms' orbitals, made orthogonal by Löwdin's method, and our own script averages over energy, so counts and shares are approximate.", "A shell's centre is the mean energy of the middle 80% of its filled states, over all its element's atoms, and its marks are the means around their 10% and 90% points. Its count includes its share of the bonds, so a formally empty shell has one too.", "Energies are from the Fermi level, and states are counted down to −12 eV, or −17 for V 3d, Sb 5s and Sb 5p. A shell may have gaps between its marks, so its centre is a mean and needn't be a level. Weight in a distant band can pull a mark far out, and the centre too.", "Densities of states are of both spins, and are converged to about 5%, except beside narrow peaks and in dips. Those at the Fermi level are averaged over about 0.1 eV, so beside a steep edge they take in its tail.", "The rest of the states lies in shells that aren't named, such as most elements' outer s, or in no orbital, as between the atoms. Most metals' empty p shells aren't projected on, so their neighbours' counts and shares take in part of that weight.", "These states are calculated without spin–orbit coupling, which would split Sb 5p.", "The remaining notes are on the crystal's structure and ground state.", "A non-collinear magnetic order, of which none was calculated, may be lower.", "r²SCAN can give a metal moments that are too large, or that the real one lacks, and can choose the wrong order."], "caution": "The crystal's structure or ground state is in some doubt; see the notes after the results.", "structure": {"cell": {"a": 14.113, "b": 3.986, "c": 6.144, "beta": 103.92}, "sites": [["V", "4i", 0.2758, 0, 0.356], ["Pd", "4i", 0.0975, 0, 0.463], ["Pd", "4i", 0.1812, 0, 0.918], ["Pd", "4i", 0.3501, 0, 0.7915], ["Pd", "4i", 0.4546, 0, 0.2672], ["Sb", "2a", 0, 0, 0]], "relaxed_in": "r²SCAN", "starting_structure": "a calculated one from the Alexandria database"}, "values": {"filled_shells": {"V 3d": {"electrons_per_atom": 3.7, "centre_eV": -1.82, "lower_mark_eV": -4.5, "upper_mark_eV": -0.2}, "Pd 4d": {"electrons_per_atom": 9.3, "centre_eV": -3.11, "lower_mark_eV": -5.0, "upper_mark_eV": -1.2}, "Sb 5s": {"electrons_per_atom": 1.6, "centre_eV": -10.1, "lower_mark_eV": -11.4, "upper_mark_eV": -2.2}, "Sb 5p": {"electrons_per_atom": 3.2, "centre_eV": -4.63, "lower_mark_eV": -6.4, "upper_mark_eV": -0.9}}, "states_at_the_fermi_level_per_eV_per_atom": 0.64, "mean_states_per_eV_per_atom_in_ranges_from_the_fermi_level": {"−1.5 to 0 eV": 0.98, "−0.3 to 0 eV": 0.78, "0 to 0.3 eV": 0.66, "0 to 1.5 eV": 0.63}, "shares_at_the_fermi_level_percent": {"V 3d": 41, "Pd 4d": 38, "Sb 5p": 5, "Sb 5s": 1, "the rest": 15}, "states_at_the_fermi_level_per_eV_per_atom_of_its_element": {"V 3d": 1.45, "Pd 4d": 0.34, "Sb 5s": 0.059, "Sb 5p": 0.36}}, "ground_state": {"method": "r²SCAN", "program": "our DFT code", "energy_above_hull_meV_per_atom": 41, "magnetic_order": "antiferromagnetic"}, "notes_on_the_results": {"notes": ["Within 1.5 eV of the Fermi level the density of states, per eV and atom and averaged over about 0.1 eV, is highest (1.38) at the lower end of that range. Within 1.5 eV of the Fermi level it is lowest (0.54) at +1.25 eV.", "The remaining notes are on the crystal's structure and ground state.", "In its magnetic order, a distortion shifts atoms by up to 0.01 Å, which is averaged out in the structure that is given."]}, "run_times": {"this_property": ["Our DFT code, r²SCAN single point with density of states (22 atoms, 150 k-points, 990-point k-mesh for the density of states, spin-polarised): 4.1 min on 16 vCPUs (AMD EPYC)."]}}